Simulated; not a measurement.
{"formula": "BiOI", "space_group": "P4/nmm", "property": "the electronic and static permittivities, Born charges and optical vibrations at Γ", "method": {"name": "the dielectric response, starting from the crystal as relaxed in LDA", "program": "our DFT code", "run_in": "LDA", "as_run": ["Our DFT code calculated the response to a field and the vibrations at Γ by perturbation theory in LDA, for the relaxed crystal. The k-mesh may be coarse for the vibrations. It wasn't refined further, since a small error in their forces would change the static permittivity by under 4%."], "by_quantity": ["birefringence: LDA, of the electrons alone, at long wavelengths; in size", "refractive index: LDA, of the electrons alone, at long wavelengths"], "in_general": "Perturbation theory gives the electronic permittivity and, except in most magnets, the Born charges. Where it can't take the ground state's functional, another stands in. Harmonic vibrations give the ions' part. Against measurements, r²SCAN's electronic permittivity was typically 5% off (HSE06's 2%), at worst 31% high or 66% low, and the top frequency 3%. Across 120 crystals, r²SCAN's static permittivity was typically 4% off below 20, and 21% above. Our DFT code gives the electrons' response and force constants. A repeat uses VASP. Our own scripts take slopes where runs give only forces or Berry phases, impose symmetry and sum rules, find the modes, and apply Gonze and Lee's formulas."}, "notes": ["Our DFT code calculated the response to a field and the vibrations at Γ by perturbation theory in LDA, for the relaxed crystal. The k-mesh may be coarse for the vibrations. It wasn't refined further, since a small error in their forces would change the static permittivity by under 4%."], "values": {"electronic_permittivity": 8.17, "static_permittivity": 37.8, "refractive_index": 2.859, "birefringence": 0.46, "lowest_optical_vibration_at_Γ_in_cm⁻¹": 58, "highest_vibration_at_Γ_without_the_longitudinal_shift_in_cm⁻¹": 440, "highest_vibration_at_Γ_with_the_longitudinal_shift_in_cm⁻¹": 490}, "structure": {"origin_choice": 2, "cell": {"a": 3.945, "c": 9.001}, "sites": [["Bi", "2c", 0.25, 0.25, 0.1353], ["O", "2a", 0.75, 0.25, 0], ["I", "2c", 0.25, 0.25, 0.6647]], "relaxed_in": "LDA", "starting_structure": "a measured one from the Crystallography Open Database"}, "notes_on_the_results": {"notes": ["Electronic permittivity ε∞, with the ions held: 9.03 in the plane of a and b and 6.47 along c, with a mean of 8.17. Well below the gap and above the vibrations, the mean gives a refractive index of 2.859, and the birefringence is 0.460, with the lower index for a field along c.", "Born charges in e, as means over directions: Bi +5.15 (principal values +3.49, +5.98 and +5.98), O −3.41 (principal values −3.88, −3.88 and −2.48), I −1.74 (principal values −2.10, −2.10 and −1.01).", "Static permittivity, with the ions free and the cell held: 51.7 in the plane of a and b and 9.92 along c, with a mean of 37.8. Of the 29.6 that the ions add to the mean, 21.9 comes from the vibration at 58 cm⁻¹ (kinetic energy 62% I and 38% Bi) and 6.58 from that at 265 cm⁻¹ (95% O). The polar vibrations' mean frequency, weighted by what each adds and taken over inverse squares, is 67 cm⁻¹.", "Optical vibrations at Γ, without the longitudinal shift, in cm⁻¹: 58* (×2), 64 (×2), 72 (×2), 88, 95*, 155, 265* (×2), 365, 408 (×2), 440*. Those marked * are infrared-active. The lowest one's kinetic energy is 62% I and 38% Bi, and the highest one's 95% O. With the field that a long polar wave brings, the highest frequency in any direction is 490 cm⁻¹."]}, "run_times": {"this_calculation": ["Our DFT code, LDA DFPT Γ-point phonons, permittivity and Born charges with their ground state (6 atoms, 100 k-points, further k-points of its own for the field's response): 49 s on 4 vCPUs (AMD EPYC)."]}}